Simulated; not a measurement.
{"formula": "Na2ZnCl2F2", "space_group": "C2/m", "property": "Bader charges", "method": {"name": "r²SCAN, with Bader's analysis of the density", "program": "our DFT code", "known_error": "In our tests on over 100 crystals, our DFT code's and VASP's mean charges of an element differed by 0.01 e in the median, and by about 0.3 e at most, in perchlorates, where our DFT code's match a calculation with all the electrons."}, "notes": ["A Bader charge is not an oxidation state: in a salt it's usually smaller, and in an alloy it also counts how the atoms share the space.", "Our own script averages the atoms' charges, and gives any maximum of the density on a bond between two like atoms of a non-metal or metalloid to those atoms.", "The remaining notes are on the crystal's structure and ground state.", "The gap of a halide in r²SCAN is typically 25 to 35% too narrow, by our tests."], "values": {"mean_charges_e": {"Na": 0.9, "Zn": 1.36, "Cl": -0.75, "F": -0.82}, "mean_basin_volumes_Å3": {"Na": 9.0, "Zn": 9.7, "Cl": 30.6, "F": 15.3}}, "structure": {"cell": {"a": 11.881, "b": 3.638, "c": 6.473, "beta": 121.23}, "sites": [["Na", "4i", 0.2068, 0, 0.6701], ["Zn", "2a", 0, 0, 0], ["Cl", "4i", 0.4244, 0, 0.1721], ["F", "4i", 0.1716, 0, 0.2926]], "relaxed_in": "r²SCAN", "starting_structure": "a calculated one from the Alexandria database"}, "ground_state": {"method": "r²SCAN", "program": "our DFT code", "energy_above_hull_meV_per_atom": 25, "magnetic_order": "none"}, "run_times": {"this_property": ["Our DFT code, r²SCAN single point with Bader charges (7 atoms, 300 k-points): 23 s on 4 vCPUs (Intel Xeon)."]}}